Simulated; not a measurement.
{"formula": "InTa2S4", "space_group": "Imm2", "property": "plasma frequency and Fermi velocity", "method": {"name": "r²SCAN", "program": "The DFT code and BoltzTraP2 26.3.1", "known_error": "In our tests on 28 metals, its plasma frequencies missed the measured ones by 13% in the median and were mostly too high, most of all in the magnets Fe and FeSn, at 1.7 and 2.6 times the measured."}, "notes": ["BoltzTraP2 interpolated the bands from 1547 irreducible k-points. The sums over the Fermi surface are at 300 K, without spin–orbit coupling. The plasma frequency is Drude's, unscreened. All electrons are taken to have one mean free path λ, which isn't calculated. Correlations that make electrons heavier are left out."], "structure": {"cell": {"a": 3.349, "b": 15.985, "c": 5.794}, "sites": [["In", "2a", 0, 0, 0], ["Ta", "4d", 0, 0.2505, 0.0315], ["S", "4d", 0, 0.153, 0.698], ["S", "4d", 0, 0.3464, 0.6982]], "relaxed_in": "r²SCAN", "starting_structure": "a calculated one from the Materials Project"}, "values": {"plasma_frequency_eV": 2.37, "rms_fermi_velocity_1e5_m_per_s": 3.91, "resistivity_times_mean_free_path_1e-16_ohm_m2": 34.9, "lowest_plasma_frequency_eV": 0.34, "highest_plasma_frequency_eV": 3.02, "resistivity_times_mean_free_path_along_best_axis_1e-16_ohm_m2": 21.4, "resistivity_times_mean_free_path_along_worst_axis_1e-16_ohm_m2": null}, "ground_state": {"method": "r²SCAN", "program": "dft", "energy_above_hull_meV_per_atom": 1, "magnetic_order": "none"}, "notes_on_the_results": {"notes": ["The plasma frequency is 3.02 eV along c, 2.76 along a and 0.34 along b, with a root mean square of 2.37. On their own k-mesh, these sums have 0.31 states per eV and atom at the Fermi level.", "The resistivity times λ is 21.4 × 10⁻¹⁶ Ω m² along c, 25.9 along a and 1400 along b, with a harmonic mean of 34.9. A product of over 999 isn't given as a value, since it is only rough, and the k-mesh's noise can make it far too low."]}, "run_times": {"this_property": ["r²SCAN single point with band energies (7 atoms, 320 k-points, bands at 93 k-points): 36 s on 4 vCPUs (AMD EPYC).", "r²SCAN single point with band energies, 6 runs (7 atoms, 320 k-points): from 15 s (bands at 320 k-points) to 34 s (bands at 1,547 k-points) on 16 vCPUs (AMD EPYC), summing to 2.2 min.", "BoltzTraP2, band interpolation and Boltzmann transport, 4 runs (7 atoms, 3 bands): from 2 s (93 irreducible k-points) to 12 s (1,547 irreducible k-points) on 4 vCPUs (AMD EPYC), summing to 20 s.", "Together these used 39 vCPU-minutes."]}}